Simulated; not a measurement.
{"formula": "NaPu2F7", "space_group": "R-3m", "property": "relaxed structure and formation energy", "method": {"name": "r²SCAN+U (U = 1 eV on Pu)", "program": "dft", "known_error": "On 18 oxides and halides of Np and Pu in our tests, each left out of the fit of its elements' energies, it missed measured formation enthalpies by 0.04 eV per atom on average, but, partly against estimated enthalpies, it put some halides 0.05 to 0.27 too low."}, "notes": ["A learned potential took the relaxation's first steps, and DFT finished it. No distortion of lower symmetry was looked for, except any that an order of spins or orbitals brings, so the crystal may be unstable against one.", "The values with spin–orbit coupling rest on a further run, with no atom moved and the spins started along c. All the others leave it out.", "The hull is built from a list of measured and predicted phases of these elements, in the same method. Most of those were relaxed by a learned potential and then loosely by DFT, which in a few left the potential's cell as it was.", "The energies of the metals with a U, and of O₂, F₂ and Cl₂, each have a shift that is fitted to measured formation enthalpies.", "The density takes Pu's mass number as 244.", "A label such as F1 counts that element's sites, in the structure's order.", "The formation energy is relative to bcc Na, Pu's fitted energy and F₂'s fitted energy.", "Our list of phases has no other structure of this formula, so none was compared.", "The moments on plutonium are the spins alone, without the orbital moment, which opposes the spin and is usually as large or larger. The real moments on plutonium, and their order, may be quite different, or they may vanish. With five 5f electrons plutonium's real moment is about 1 μB at most, and with six it is zero, so a larger spin here doesn't mean a larger real moment.", "Plutonium has no stable isotope, so this crystal is radioactive.", "Its gap is called direct or indirect in the zone of the magnetic cell, which is twice as large as the crystal's primitive cell and folds its bands.", "The formation energy isn't corrected for spin–orbit coupling.", "In our tests on NpO₂ and PuO₂, the gap in r²SCAN+U was 0.9 to 1.4 eV too narrow (against the measured gaps in McCleskey et al., J. Appl. Phys. 113, 013515, 2013).", "With spin–orbit coupling a gap in r²SCAN+U is usually too narrow, so it needn't be nearer the real one than the gap without.", "r²SCAN+U can choose the wrong magnetic order, or give one to a crystal that really has none."], "caution": "Some of these results are doubtful; see the notes after them.", "values": {"formation_energy_eV_per_atom": -3.912, "energy_above_hull_meV_per_atom": 64, "band_gap_eV": 2.13, "gap_is_direct": true, "least_direct_gap_eV": 2.13, "density_g_per_cm3": 6.75, "volume_Å3_per_atom": 15.84, "magnetic_order": "antiferromagnetic", "kind_of_order_is_decided_in_this_method": true, "net_moment_μB_per_formula_unit": 0.0, "band_gap_with_spin_orbit_eV": 1.89, "dimensions_of_bonding": 3, "is_polar": false, "nearest_neighbours_Å": {"Pu–F": 2.21, "Na–F": 2.5}, "neighbours": {"Na": "8 F (2 at 2.50 and 6 at 2.53 Å) [NaF₈ cube]", "Pu": "8 F at 2.21 to 2.45 Å [distorted PuF₈ cube]", "F1": "2 Pu at 2.30 Å (180° apart)", "F2": "3 Pu at 2.45 Å and 1 Na at 2.50 Å", "F3": "3 Pu at 2.42 Å", "F4": "1 Pu at 2.21 Å and 3 Na at 2.53 Å"}, "shortest_distances_of_other_pairs_Å": {"Na–Pu": 3.89}, "lowest_mixture_of_other_formulas": [{"formula": "PuF3", "space_group": "P6_3cm", "share_of_atoms": 0.8, "formation_energy_eV_per_atom": -4.229, "structure_is_by_analogy": true}, {"formula": "NaF", "space_group": "Fm-3m", "share_of_atoms": 0.2, "formation_energy_eV_per_atom": -2.962, "structure_is_from": "the Materials Project"}], "energy_above_that_mixture_meV_per_atom": 64}, "structure": {"cell": {"a": 4.125, "c": 32.248}, "sites": [["Na", "3a", 0, 0, 0], ["Pu", "6c", 0, 0, 0.4288], ["F", "3b", 0, 0, 0.5], ["F", "6c", 0, 0, 0.0775], ["F", "6c", 0, 0, 0.224], ["F", "6c", 0, 0, 0.3602]], "relaxed_in": "r²SCAN+U (U = 1 eV on Pu)", "before_relaxation": {"source": "a calculated one from the Alexandria database", "space_group": "R-3m", "cell": {"a": 4.138, "c": 32.716}, "sites": [["Na", "3a", 0, 0, 0], ["Pu", "6c", 0, 0, 0.4298], ["F", "3b", 0, 0, 0.5], ["F", "6c", 0, 0, 0.078], ["F", "6c", 0, 0, 0.2223], ["F", "6c", 0, 0, 0.3619]]}}, "notes_on_the_results": {"notes": ["Through its 8 F, Na shares edges with 6 Na and 6 Pu. Through its 8 F, Pu shares edges with 3 Na and 6 Pu, and a corner with 1 Pu.", "Occupations of the f shells' natural orbitals, out of 1 for each spin, with U = 1 eV on Pu: Pu, majority 0.99 × 5, 0.07, 0.04 and minority 0.05, 0.03, 0.02 × 2, 0.01 × 3. These 5f orbitals are found without spin–orbit coupling, which would mix them, so the real states are combinations of them.", "The electrons with a U may settle in several states, and this is the lowest that a search found in this cell."]}, "run_times": {"relaxation_and_ground_state": ["The learned potential PET-OMat, first guess at the structure, which DFT may not use (10 atoms): 7 s on 4 vCPUs (AMD EPYC).", "r²SCAN+U single point, 15 runs (spin-polarised): from 13 s (10 atoms, 49 k-points, light settings) to 89 s (10 atoms, 392 k-points) on 4 vCPUs (Intel Xeon), summing to 7.1 min.", "r²SCAN+U single point, 3 runs (20 atoms, spin-polarised): from 13 s (64 k-points, light settings) to 46 s (196 k-points) on 16 vCPUs (Intel Xeon), summing to 78 s.", "r²SCAN+U search for the lowest filling of the orbitals, 2 runs (spin-polarised, light settings): 12 s (10 atoms, 16 k-points) and 22 s (20 atoms, 10 k-points) on 4 vCPUs (Intel Xeon).", "r²SCAN+U relaxation (10 atoms, 100 k-points, spin-polarised, 6 steps): 30 s on 16 vCPUs (Intel Xeon).", "r²SCAN+U single point with band energies, 3 runs (20 atoms, spin-polarised): from 22 s (25 k-points, bands at 12 k-points) to 75 s (196 k-points, bands at 86 k-points) on 16 vCPUs (Intel Xeon), summing to 2.3 min.", "r²SCAN+U+SOC single point with band energies, 2 runs (20 atoms, 25 k-points): 2.5 min (bands at 12 k-points) and 20 min (with a search for the band edges over many further k-points) on 16 vCPUs (Intel Xeon).", "Together these used 7.5 vCPU-hours."]}}